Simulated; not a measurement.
{"formula": "MnCuZn2", "space_group": "Fm-3m", "property": "magnetic moments under pressure", "method": {"name": "r²SCAN, from cells of slightly less and more volume with the shape and atoms relaxed, at 0 K", "program": "dft", "known_error": "In our tests of r²SCAN on three strongly magnetic metals, the net moment's fall with pressure was within 12% of the measured one in two of them, but three times too small in YFe₂, and in 29 crystals whose d ln m/d ln V was 1 or more, another meta-GGA found no magnetic order in half, and typically differed by a factor of two in the rest."}, "notes": ["The remaining notes are on the crystal's structure and ground state.", "r²SCAN can give a metal moments that are too large, or that the real one lacks, and can choose the wrong order."], "structure": {"cell": {"a": 5.962}, "sites": [["Mn", "4a", 0, 0, 0], ["Cu", "4b", 0.5, 0.5, 0.5], ["Zn", "8c", 0.25, 0.25, 0.25]], "relaxed_in": "r²SCAN", "starting_structure": "a calculated one from the Open Quantum Materials Database"}, "values": {"log_moment_slope_with_log_volume": 0.48, "hydrostatic_bulk_modulus_GPa": 114}, "ground_state": {"method": "r²SCAN", "program": "dft", "energy_above_hull_meV_per_atom": 28, "magnetic_order": "ferromagnetic"}, "notes_on_the_results": {"notes": ["With 2% less and more volume (steps of 0.02 in ln V), and the shape and atoms relaxed, in the same magnetic order, the pressure changes by +2.38 and −2.17 GPa, which is a bulk modulus of 114 GPa.", "The integral of the spin density's size, which is 1.11 μB per atom, changes by −0.98% when squeezed and by +0.93% when stretched, so d ln m/d ln V is 0.48. The net moment changes by −0.036 and +0.033 μB per formula unit."]}, "run_times": {"this_property": ["r²SCAN relaxation in a fixed cell, 3 runs (4 atoms, 16×16×16 k-mesh, spin-polarised, 1 step): 5 to 9 s each on 16 vCPUs, summing to 21 s."]}}